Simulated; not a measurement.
{"material": "amorphous SiO₂/largely crystalline HfO₂ with an oxide layer of 75% Mo and 25% P", "family": "dipole layers between amorphous silica and largely crystalline hafnia", "design": {"dopant": "Mo", "codopant": "P", "share": 25}, "added_cations_1e14_per_cm2": {"Mo": 5.44, "P": 1.81}, "method": "Learned potentials made this structure. NEP89 quenched the two films, and PET-MAD relaxed them, and then, with every mass set to 25 u, melted the middle of the stack at 5000 K, held it at 3200 K for 4.5 ps, cooled it to 1400 K in 9 ps and then to 100 K, and relaxed it. r²SCAN at 500 eV (PAW, Γ point, dipole correction) then relaxed it for up to 12 steps, towards 0.12 eV/Å. Atoms tagged 0 stayed where the potentials put them, and those tagged 2 moved as one body. The undoped stacks' and crystalline oxides' values were calculated beforehand in the DFT code, with the same PAW files. A threshold shift is the vacuum step of a blank, which is the same stack with a layer of HfO₂, less this stack's. In trials with P alone, no chain of bonds joined the silica to the hafnia in 3 of 16 cells. The shift of such a cell is that of two separate faces with the oxide between them, and not of a bonded gate stack.", "check_against_measurements": "This method missed its check: for six elements, differences between mean shifts were 0.32 V off, where 0.25 was allowed and predicting no change gives 0.44. That supports a large change's direction, and not its size. The other quantities are unchecked. No measured shift was compared for Mo. No measured shift was compared for P.", "limits": "There is no silicon channel, gate metal or fixed charge, and the layer was put at the interface by hand. The potentials have no explicit long-range electrostatics. PET-MAD's energies favour large dipoles more than r²SCAN's do, so it probably exaggerates differences between layers. The slab's free faces can set its gap. The melt's height is fixed by an assumed volume for each oxide, which the added thickness mostly repeats.", "note": "This is one small glass. Its step scatters from glass to glass by 0.6 to 1.2 V, depending on the layer, so only the mean of many is a prediction. A state's shares are as the DFT code divides it among the atoms, and another division would give other shares.", "zero_of_the_shifts": "The blank only adds HfO₂ to HfO₂, which should shift nothing, yet its vacuum step lies 0.26 ± 0.05 V from that of the stack with no layer, for an unknown cause. So the zero of these shifts is unsure by about that much, and those from the blank were mostly more negative than the measured ones. This layer's mean shift is negative from the blank and positive from the stack with no layer, so the calculation doesn't show which way it moves a threshold.", "r2SCAN": {"vacuum_step_hafnia_less_silica_eV": -1.196, "slab_gap_eV": 1.836, "highest_filled_state_shares": {"O": 0.93, "Si": 0.01, "Hf": 0.0, "P": 0.05, "Mo": 0.0}, "lowest_empty_state_shares": {"O": 0.34, "Si": 0.0, "Hf": 0.05, "P": 0.0, "Mo": 0.62}, "threshold_shift_V": -0.143, "largest_force_left_eV_per_angstrom": 0.104, "dopants": {"Mo": {"effective_coordination_number": 4.2, "oxygen_bond_angstrom": 1.806, "share_of_its_oxygens_on_Si": 0.19, "share_of_its_oxygens_on_Hf": 0.5}, "P": {"effective_coordination_number": 3.83, "oxygen_bond_angstrom": 1.536, "share_of_its_oxygens_on_Si": 0.38, "share_of_its_oxygens_on_Hf": 0.25}}, "Si_O_Si_bridges": 45, "oxygens_on_one_Si": 7, "O_O_bonds": 0}, "structure_from_the_learned_potentials": {"cell_angstrom": [10.5, 10.5, 31.0], "elements": "O Si O O O O Si O O O Si O O O Si O O Si O Si O Si O O O Si O Si Si O Si Si O O O O Si O O O O O Si O O O O O Si Si Si Si O O O O O O O O Si O O Si Si Si O O Si O Si O Hf O O O Hf Hf Hf O O O Hf Hf O O O Hf Hf O O Hf O O O O Hf O O Hf Hf Hf O O O O O O Hf O Hf O O O O O Hf O Hf Hf O Hf O Hf O O O O O O Hf O Hf O O O O O Hf Hf O O O O O O P O O O Mo Mo O O O O Mo P O O O O O O O Mo O O O O O O Mo O Mo", "tags": "1010111101100101101110101000101111011100001000010010101001000001011011002222222111221221121211111221122211222111212121212121212122112212121112111111111111111111111111111111111", "positions_angstrom": [[6.099, 2.054, 14.351], [9.276, 6.598, 8.89], [2.719, 0.385, 11.108], [2.996, 5.014, 5.173], [6.638, 1.862, 11.657], [8.61, 8.44, 12.179], [0.504, 5.89, 12.269], [9.609, 0.529, 12.325], [1.563, 6.036, 6.904], [8.59, 6.409, 10.337], [0.345, 1.592, 12.538], [9.256, 2.443, 7.458], [2.486, 1.594, 8.898], [8.471, 7.545, 17.588], [8.118, 1.306, 7.347], [7.546, 10.223, 10.693], [4.772, 6.031, 14.012], [5.619, 5.34, 8.444], [5.053, 1.049, 10.006], [3.51, 0.648, 9.783], [0.759, 4.466, 16.208], [3.418, 9.474, 7.427], [3.145, 4.242, 14.512], [8.483, 7.932, 8.372], [4.499, 0.665, 12.993], [4.455, 5.193, 5.876], [5.246, 6.572, 5.514], [1.819, 4.564, 6.241], [6.065, 1.113, 13.01], [4.248, 5.209, 7.534], [2.992, 0.165, 12.657], [1.233, 3.664, 10.281], [1.352, 5.123, 13.406], [0.642, 5.069, 10.877], [0.328, 7.123, 8.837], [6.85, 6.407, 12.327], [8.296, 10.023, 12.141], [2.896, 3.764, 10.484], [0.644, 3.569, 8.745], [4.739, 2.2, 7.59], [10.146, 8.079, 6.462], [4.772, 8.794, 6.851], [8.336, 6.862, 11.883], [6.522, 4.073, 7.925], [7.016, 1.912, 6.313], [3.622, 9.763, 9.03], [6.17, 6.789, 7.972], [7.144, 10.413, 13.248], [5.922, 2.996, 6.834], [5.887, 7.631, 6.599], [6.659, 1.008, 10.218], [8.675, 8.676, 6.946], [1.701, 0.965, 13.21], [8.685, 10.321, 6.995], [0.638, 2.405, 11.149], [0.257, 4.085, 6.138], [2.465, 3.141, 6.762], [9.449, 6.0, 12.687], [2.119, 8.528, 7.28], [7.323, 1.287, 8.761], [10.026, 3.853, 7.591], [3.101, 0.407, 6.694], [5.366, 3.873, 5.574], [4.078, 4.735, 11.106], [0.922, 7.451, 7.343], [5.947, 5.345, 13.163], [5.07, 5.302, 9.945], [9.201, 5.213, 7.991], [3.157, 5.731, 13.667], [3.283, 5.828, 11.998], [3.167, 1.871, 7.442], [7.318, 8.254, 6.108], [9.658, 2.404, 24.297], [8.303, 9.408, 25.758], [3.052, 5.904, 25.768], [8.302, 5.903, 25.759], [9.67, 5.903, 24.29], [7.001, 4.151, 25.397], [9.67, 9.405, 24.289], [6.805, 5.706, 21.889], [4.485, 7.394, 17.436], [9.472, 9.536, 22.248], [1.756, 7.653, 25.398], [7.007, 7.654, 25.389], [1.51, 9.409, 22.163], [8.244, 0.668, 23.807], [5.853, 2.406, 25.826], [7.764, 4.225, 18.456], [7.768, 7.542, 21.679], [2.994, 4.146, 23.816], [1.257, 0.302, 20.168], [1.748, 0.656, 25.405], [7.014, 4.598, 14.167], [6.287, 9.214, 18.228], [6.155, 7.638, 20.348], [6.917, 9.432, 21.832], [5.437, 9.621, 20.196], [0.6, 2.404, 25.827], [5.523, 4.152, 24.013], [5.364, 2.383, 20.721], [2.613, 4.251, 21.699], [4.418, 5.904, 24.295], [0.274, 4.151, 24.014], [5.862, 5.909, 25.817], [6.546, 3.925, 20.023], [10.302, 4.107, 20.903], [3.007, 7.656, 23.813], [5.522, 0.658, 24.013], [4.406, 2.405, 24.304], [1.717, 2.435, 21.447], [10.491, 2.155, 20.22], [4.11, 5.986, 22.121], [5.864, 9.402, 25.819], [8.42, 4.904, 16.55], [5.533, 7.656, 24.001], [8.855, 2.79, 19.194], [7.001, 0.657, 25.396], [9.425, 2.186, 22.071], [4.418, 9.406, 24.297], [2.761, 0.66, 21.675], [3.044, 2.407, 25.786], [2.777, 7.6, 21.696], [8.245, 4.145, 23.808], [8.262, 4.155, 21.601], [0.611, 5.908, 25.821], [9.312, 6.032, 22.192], [3.052, 9.407, 25.769], [4.091, 2.332, 22.275], [0.274, 0.658, 24.014], [2.993, 0.668, 23.818], [5.414, 5.714, 20.38], [4.123, 4.044, 20.375], [1.749, 4.151, 25.404], [8.294, 2.406, 25.776], [4.094, 9.317, 21.943], [0.285, 7.655, 24.004], [6.918, 2.463, 22.026], [8.258, 7.656, 23.804], [7.959, 0.681, 21.677], [10.494, 6.074, 20.428], [9.389, 0.28, 20.171], [0.61, 9.401, 25.82], [1.819, 5.017, 19.747], [1.142, 2.776, 18.498], [2.026, 2.158, 15.584], [0.731, 9.014, 14.256], [1.702, 8.208, 13.532], [3.666, 6.867, 19.803], [1.207, 7.918, 20.273], [6.589, 0.8, 20.119], [6.376, 7.598, 17.486], [1.693, 4.398, 18.051], [8.535, 5.491, 19.837], [9.328, 7.977, 20.348], [1.104, 7.434, 12.265], [2.508, 7.115, 14.319], [1.434, 3.52, 14.815], [3.362, 7.73, 18.468], [3.674, 9.127, 19.023], [2.075, 7.369, 17.846], [3.279, 4.316, 17.504], [6.506, 3.202, 17.002], [0.119, 2.784, 13.673], [4.11, 0.824, 20.228], [1.524, 6.003, 21.976], [7.136, 3.178, 15.348], [8.635, 2.44, 15.395], [6.328, 5.881, 18.338], [0.11, 5.779, 18.21], [10.147, 6.913, 15.384], [5.213, 4.22, 12.191], [2.902, 9.076, 12.961], [9.513, 6.34, 16.816], [6.567, 7.638, 15.819], [0.155, 9.398, 20.828]]}, "structure_after_r2SCAN": {"cell_angstrom": [10.5, 10.5, 31.0], "elements": "O Si O O O O Si O O O Si O O O Si O O Si O Si O Si O O O Si O Si Si O Si Si O O O O Si O O O O O Si O O O O O Si Si Si Si O O O O O O O O Si O O Si Si Si O O Si O Si O Hf O O O Hf Hf Hf O O O Hf Hf O O O Hf Hf O O Hf O O O O Hf O O Hf Hf Hf O O O O O O Hf O Hf O O O O O Hf O Hf Hf O Hf O Hf O O O O O O Hf O Hf O O O O O Hf Hf O O O O O O P O O O Mo Mo O O O O Mo P O O O O O O O Mo O O O O O O Mo O Mo", "tags": "1010111101100101101110101000101111011100001000010010101001000001011011002222222111221221121211111221122211222111212121212121212122112212121112111111111111111111111111111111111", "positions_angstrom": [[6.164, 1.973, 14.332], [9.276, 6.598, 8.89], [2.754, 0.341, 11.124], [2.996, 5.014, 5.173], [6.672, 1.8, 11.661], [8.642, 8.383, 12.143], [0.529, 5.821, 12.317], [9.661, 0.464, 12.284], [1.563, 6.036, 6.904], [8.597, 6.369, 10.332], [0.378, 1.547, 12.551], [9.256, 2.443, 7.458], [2.486, 1.594, 8.898], [7.927, 7.422, 17.763], [8.118, 1.306, 7.347], [7.567, 10.179, 10.666], [4.815, 5.835, 14.052], [5.619, 5.34, 8.444], [5.064, 1.038, 10.005], [3.516, 0.644, 9.789], [0.492, 4.336, 16.299], [3.418, 9.474, 7.427], [3.059, 4.201, 14.704], [8.483, 7.932, 8.372], [4.546, 0.566, 12.992], [4.455, 5.193, 5.876], [5.246, 6.572, 5.514], [1.819, 4.564, 6.241], [6.109, 1.031, 13.008], [4.248, 5.209, 7.534], [3.021, 0.1, 12.674], [1.257, 3.635, 10.282], [1.325, 5.044, 13.483], [0.679, 5.03, 10.91], [0.328, 7.123, 8.837], [6.877, 6.332, 12.353], [8.338, 9.969, 12.106], [2.924, 3.735, 10.444], [0.644, 3.569, 8.745], [4.739, 2.2, 7.59], [10.146, 8.079, 6.462], [4.772, 8.794, 6.851], [8.355, 6.803, 11.886], [6.522, 4.073, 7.925], [7.016, 1.912, 6.313], [3.622, 9.763, 9.03], [6.17, 6.789, 7.972], [7.198, 10.338, 13.23], [5.922, 2.996, 6.834], [5.887, 7.631, 6.599], [6.672, 0.969, 10.216], [8.675, 8.676, 6.946], [1.734, 0.913, 13.228], [8.685, 10.321, 6.995], [0.697, 2.374, 11.169], [0.257, 4.085, 6.138], [2.465, 3.141, 6.762], [9.466, 5.95, 12.694], [2.119, 8.528, 7.28], [7.323, 1.287, 8.761], [10.026, 3.853, 7.591], [3.101, 0.407, 6.694], [5.366, 3.873, 5.574], [4.103, 4.682, 11.108], [0.922, 7.451, 7.343], [6.0, 5.22, 13.162], [5.058, 5.314, 9.945], [9.201, 5.213, 7.991], [3.183, 5.602, 13.755], [3.288, 5.687, 12.079], [3.167, 1.871, 7.442], [7.318, 8.254, 6.108], [8.993, 2.203, 24.494], [7.638, 9.207, 25.955], [2.388, 5.703, 25.965], [7.638, 5.703, 25.956], [9.006, 5.702, 24.488], [6.337, 3.95, 25.594], [9.006, 9.204, 24.486], [6.196, 5.485, 22.024], [3.912, 7.245, 17.626], [8.806, 9.304, 22.441], [1.091, 7.453, 25.594], [6.343, 7.454, 25.586], [0.839, 9.209, 22.395], [7.58, 0.467, 24.004], [5.188, 2.205, 26.022], [7.169, 4.033, 18.602], [7.15, 7.357, 21.877], [2.33, 3.946, 24.013], [0.649, 0.086, 20.375], [1.084, 0.455, 25.602], [7.071, 4.469, 14.149], [5.707, 9.052, 18.456], [5.54, 7.444, 20.549], [6.268, 9.248, 22.023], [4.829, 9.438, 20.396], [-0.064, 2.203, 26.024], [4.859, 3.951, 24.21], [4.746, 2.201, 20.912], [1.982, 4.058, 21.896], [3.754, 5.704, 24.492], [-0.39, 3.951, 24.211], [5.198, 5.708, 26.014], [5.905, 3.72, 20.108], [9.703, 3.902, 21.116], [2.342, 7.455, 24.01], [4.858, 0.457, 24.21], [3.742, 2.205, 24.501], [1.096, 2.241, 21.618], [9.879, 1.956, 20.395], [3.485, 5.804, 22.31], [5.199, 9.202, 26.016], [7.943, 4.814, 16.699], [4.869, 7.455, 24.198], [8.249, 2.613, 19.394], [6.337, 0.456, 25.593], [8.789, 1.998, 22.264], [3.753, 9.205, 24.494], [2.141, 0.474, 21.866], [2.38, 2.206, 25.982], [2.161, 7.387, 21.892], [7.581, 3.944, 24.006], [7.663, 3.954, 21.782], [-0.053, 5.707, 26.018], [8.677, 5.827, 22.378], [2.387, 9.206, 25.966], [3.454, 2.131, 22.467], [-0.39, 0.458, 24.211], [2.329, 0.467, 24.015], [4.812, 5.518, 20.535], [3.51, 3.866, 20.605], [1.085, 3.95, 25.601], [7.63, 2.205, 25.973], [3.434, 9.118, 22.139], [-0.38, 7.454, 24.201], [6.29, 2.299, 22.201], [7.593, 7.456, 24.0], [7.331, 0.491, 21.869], [9.883, 5.867, 20.606], [8.774, 0.083, 20.395], [-0.054, 9.201, 26.017], [1.212, 4.821, 19.94], [0.546, 2.583, 18.663], [1.903, 2.094, 15.648], [0.775, 8.856, 14.374], [1.752, 8.11, 13.601], [3.061, 6.662, 19.967], [0.601, 7.728, 20.468], [5.976, 0.618, 20.315], [5.791, 7.457, 17.672], [1.149, 4.191, 18.236], [7.96, 5.273, 19.988], [8.71, 7.775, 20.556], [1.161, 7.35, 12.327], [2.591, 7.028, 14.362], [1.32, 3.476, 14.92], [2.77, 7.552, 18.656], [3.075, 8.938, 19.232], [1.498, 7.204, 18.006], [2.78, 4.084, 17.843], [6.209, 3.006, 16.977], [0.081, 2.699, 13.703], [3.497, 0.636, 20.434], [0.898, 5.804, 22.178], [7.084, 3.112, 15.434], [8.591, 2.408, 15.625], [5.781, 5.728, 18.496], [-0.442, 5.568, 18.367], [9.691, 6.866, 15.604], [5.269, 4.134, 12.141], [2.907, 9.017, 12.996], [9.01, 6.261, 17.004], [6.024, 7.573, 16.018], [-0.457, 9.193, 21.049]]}, "run_times": ["melt and quench of 2 cells with the learned potential PET-MAD, 64 runs (175 atoms): 2,249 to 5,786 s each on 4 vCPUs (AMD EPYC, Intel Xeon).", "r²SCAN relaxation, 127 runs (175 atoms): 171 to 1,363 s each on 16 vCPUs (AMD EPYC, Intel Xeon).", "HSE06 single point, 3 runs (175 atoms): 626 to 751 s each on 16 vCPUs (AMD EPYC).", "r²SCAN relaxation (175 atoms): 1,046 s on 16 vCPUs (Intel Xeon)."]}